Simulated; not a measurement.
{"formula": "CsAu2F7", "space_group": "C2/c", "property": "point defect", "of": {"defect": "Fe on Au's site"}, "method": {"name": "r²SCAN supercell at one k-point, searched from several starting structures in PBEsol, corrected for its size, and set against HSE06's band edges", "program": "VASP 6.6.1, with our DFT code for the band edges and the permittivity, and pydefect 0.10.1 for the correction", "known_error": "Twenty-nine levels of Ti to Cu, nearly all in tetrahedral semiconductors, were 0.2 eV from measured ones on average, but both in gaps of over 3.5 eV were 0.8 too high; formation energies were 0.5 eV off for Schottky and Frenkel pairs, nearly all in halides, and a like calculation of neutral oxygen vacancies was 0.8 eV off."}, "notes": ["Charges from +1 to −3 were calculated, in a supercell of 80 atoms whose images lie 11.5 Å apart. There, at one mean-value k-point, away from Γ, VASP relaxed 16 defect structures with PBEsol, and then, with r²SCAN, the best at each charge that the defect held. A relaxation stops, often at its first step in the second functional, once it is predicted to gain under 4 meV more in the first or 8 meV in the second, and that gain is counted. One that runs out of steps may have up to 50 meV left. The size correction (after Kumagai and Oba) uses a static permittivity of 4.0 to 5.3 by axis.", "The band edges are HSE06's, by our DFT code, 4.0 eV apart. Aligned by the mean electrostatic potential, HSE06's valence-band top lies 1.06 eV below r²SCAN's, and its conduction-band bottom 0.64 eV above r²SCAN's, whose gap is 2.30 eV with the supercell's settings. These values leave out spin–orbit coupling, which narrows the ground state's gap by 0.13 eV. Unless it is said below, a deep level stays put while those edges move, so its depth changes by that edge's shift.", "Only the nearest neighbours are listed, so longer bonds may be left out.", "The remaining notes are on the crystal's structure and ground state.", "In our tests on compounds of Rh, Ir, Pd, Pt or Au with oxygen or a halogen, the gap in r²SCAN was typically 30 to 50% narrower than HSE06's, which may itself be too wide.", "With spin–orbit coupling a gap in r²SCAN is usually too narrow, so it needn't be nearer the real one than the gap without."], "caution": "Some of these results are doubtful; see the notes after them.", "values": {"stable_charges": null, "transition_levels": null, "formation_energy_with_fermi_level_at_valence_band_top_eV": null, "formation_energy_with_fermi_level_in_mid_gap_eV": null}, "structure": {"cell": {"a": 11.452, "b": 10.803, "c": 7.464, "beta": 125.14}, "sites": [["Cs", "4e", 0, 0.193, 0.25], ["Au", "8f", 0.1868, 0.3999, 0.8533], ["F", "4e", 0, 0.6805, 0.25], ["F", "8f", 0.1322, 0.0333, 0.0486], ["F", "8f", 0.1421, 0.453, 0.4478], ["F", "8f", 0.2328, 0.2509, 0.7628]], "relaxed_in": "r²SCAN", "starting_structure": "a calculated one from the Materials Project"}, "ground_state": {"method": "r²SCAN", "program": "our DFT code", "energy_above_hull_meV_per_atom": 0, "magnetic_order": "none"}, "notes_on_the_results": {"notes": ["The defect's levels aren't settled, since at a charge of +1, −1 and −3 a run didn't finish or didn't settle.", "The study goes on without counting those runs of the defect, so none of the numbers below is settled. That leaves no calculated state at a charge of −1 and −3, though one there may be stable. It may lie far lower, so any formation energy below may be far too high, and any charge beyond those that were calculated is a guess. As the Fermi level rises through the gap, the defect's charge goes from +1 to 0. (+1/0) lies 1.33 eV above the valence-band top and 2.68 eV below the conduction-band bottom.", "At a charge of 0, with five unpaired electrons and 86% of the atoms' spin on one Fe, it has 6 F at 1.82 to 2.10 Å, where Au had 4 F at 1.90 to 2.01 Å, and 2 F atoms have moved 0.8 to 1.0 Å towards the defect's site. At a charge of +1, with four unpaired electrons and 86% of the atoms' spin on one Fe, it has 6 F at 1.73 to 2.07 Å, where Au had 4 F at 1.90 to 2.01 Å, and lies 0.3 Å off the site, and 2 F atoms have moved 0.9 to 1.0 Å towards the defect's site.", "Formation energy, not settled: 0.90 eV with the Fermi level in mid-gap (−0.43 eV at the valence-band top and 0.90 eV at the conduction-band bottom), under the conditions of growth that favour the defect most, with chemical potentials, counted from the elements at 0 K, of −5.95 eV for Fe and −0.12 eV for Au, in equilibrium with solid CsAuF₄ from the Materials Project and solid FeF₃ from the Materials Project. Where the energy is below zero, the defect would form until it had moved the Fermi level.", "At a charge of +1 the defect can capture an electron from the conduction-band bottom, which frees 2.68 eV. Its luminescence isn't settled, since its levels aren't, so these numbers are only for information. The atoms then move, by 6.2 amu^½ Å in mass-weighted distance, and give 1.03 eV to phonons, so the emission peaks at 1.65 eV. Of that relaxation, 0.29 eV is the correction for the cell's size, mostly for the ions' polarisation beyond it. The motion and its forces are only those within the cell. By the forces that set off that motion, the phonons' mean energy is 55 meV, and so the Huang–Rhys factor is 19. That makes the band 0.56 eV wide at half its height in the cold, and 0.63 eV at 300 K. The two states' parabolas cross 0.66 eV up, which is the classical barrier to capture without light. Any error in HSE06's gap passes into these energies.", "At a charge of +1, −1 and −3 at least one starting structure didn't settle, or rearranged the whole cell, and is left out. Where Fe has a partly filled d or f shell, its levels are less sure, since r²SCAN misplaces such a shell."]}, "run_times": {"this_property": ["Our DFT code, r²SCAN single point (20 atoms, 3×3×3 k-mesh): 12 s on 4 vCPUs (Intel Xeon).", "Our DFT code, HSE06 single point with band energies (20 atoms, 3×3×3 k-mesh, bands at 6 k-points): 2.6 min on 16 vCPUs (AMD EPYC).", "Our DFT code, r²SCAN single point with band energies (20 atoms, 48 k-points, bands at 4 k-points): 27 s on 4 vCPUs (Intel Xeon).", "Our DFT code, r²SCAN DFPT Γ-point phonons, permittivity and Born charges with their ground state (20 atoms, 45 k-points, further k-points of its own for the field's response): 76 s on 16 vCPUs (AMD EPYC).", "pydefect, finite-size charge corrections, 4 runs: 2 to 3 s each on 4 vCPUs, summing to 10 s.", "Its runs, timed or not, include those on the perfect crystal, and any on an element, but not those behind its hull of competing phases."]}}